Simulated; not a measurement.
{"formula": "C11H13CuN5O4", "space_group": "P-1", "property": "refractive index and optical absorption", "method": {"name": "r²SCAN+rVV10 by independent particles, moved to HSE06's gap, without excitons, local fields, phonons or spin–orbit coupling", "program": "dft", "known_error": "We have no test on magnets, and in our tests on 54 other crystals with direct gaps over 1.2 eV, it missed the refractive index measured below the gap by 3% on average."}, "notes": ["In a magnet one shift for all transitions is crude, and those within an ion's own shell, which colour many such crystals, are missing. Local fields would lower the index and the absorption most for light polarised perpendicular to its chains.", "The onsets share the error of HSE06's gap. In our tests on nine magnetic oxides of copper, HSE06's gap was always wider than the measured one, by 1.4 eV on average.", "Coordinates of k are in the reciprocal axes of the conventional cell.", "The remaining notes are on the crystal's structure and ground state.", "r²SCAN binds monovalent Cu in oxides too weakly against divalent Cu and the metal, by about 0.1 eV for each Cu atom in our test against measurement. So it makes Cu₂O unstable against CuO and Cu, though the real one is stable.", "Without a U, the gap in r²SCAN+rVV10 of a compound with moments on an open d shell can be several times too narrow.", "r²SCAN+rVV10 can choose the wrong magnetic order, or give one to a crystal that really has none."], "structure": {"cell": {"a": 7.845, "b": 8.466, "c": 10.969, "alpha": 69.05, "beta": 76.42, "gamma": 66.3}, "sites": [["Cu", "2i", 0.0003, 0.361, 0.1015], ["C", "2i", 0.0883, 0.9777, 0.7388], ["C", "2i", 0.1083, 0.8256, 0.4032], ["C", "2i", 0.13, 0.2797, 0.6309], ["C", "2i", 0.1423, 0.9879, 0.3523], ["C", "2i", 0.2137, 0.5722, 0.0981], ["C", "2i", 0.2884, 0.9954, 0.4025], ["C", "2i", 0.2931, 0.3085, 0.8934], ["C", "2i", 0.3313, 0.6998, 0.5337], ["C", "2i", 0.3507, 0.5984, 0.1584], ["C", "2i", 0.3671, 0.7844, 0.1004], ["C", "2i", 0.4832, 0.1999, 0.8409], ["O", "2i", 0.1584, 0.441, 0.1641], ["O", "2i", 0.1657, 0.6772, 0.9875], ["O", "2i", 0.224, 0.4722, 0.8278], ["O", "2i", 0.2229, 0.2302, 0.0027], ["N", "2i", 0.0172, 0.1099, 0.2624], ["N", "2i", 0.04, 0.1492, 0.6562], ["N", "2i", 0.1997, 0.6761, 0.4922], ["N", "2i", 0.3435, 0.1375, 0.363], ["N", "2i", 0.3789, 0.8468, 0.4957], ["H", "2i", 0.1306, 0.3557, 0.5274], ["H", "2i", 0.0569, 0.3739, 0.6886], ["H", "2i", 0.2014, 0.9222, 0.7992], ["H", "2i", 0.2331, 0.8883, 0.1165], ["H", "2i", 0.2742, 0.2075, 0.6538], ["H", "2i", 0.2743, 0.2525, 0.2959], ["H", "2i", 0.3111, 0.5679, 0.2646], ["H", "2i", 0.4093, 0.5863, 0.609], ["H", "2i", 0.401, 0.814, -0.0061], ["H", "2i", 0.4401, 0.1383, 0.4114], ["H", "2i", 0.4862, 0.4926, 0.1453], ["H", "2i", 0.497, 0.0583, 0.8694], ["H", "2i", 0.5005, 0.2524, 0.734]], "relaxed_in": "r²SCAN+rVV10", "starting_structure": "a measured one from the Crystallography Open Database"}, "values": {"refractive_index_at_long_wavelengths": 1.72, "electronic_permittivity": 2.94, "refractive_index_at_589_nm": 1.75, "refractive_index_at_589_nm_by_polarisation": {"at 41° from c": 1.58, "at 54° from c": 1.81, "at 32° from a": 1.85}, "birefringence_at_long_wavelengths": 0.247, "birefringence_at_589_nm": 0.267, "abbe_number": 27, "onset_of_direct_absorption_at_1_per_μm_eV": 3.46, "onset_above_band_gap_eV": 0.32, "onset_of_direct_absorption_at_10_per_μm_eV": 4.07, "direct_absorption_at_589_nm_per_μm": 0, "efficiency_of_an_ideal_solar_cell_0.5_μm_thick_by_direct_absorption_percent": 1.0}, "ground_state": {"method": "r²SCAN+rVV10", "program": "dft", "energy_above_hull_meV_per_atom": 170, "magnetic_order": "antiferromagnetic"}, "notes_on_the_results": {"notes": ["Every transition is moved up by 1.56 eV, which makes the least direct gap 3.15 eV, as in HSE06. That is also its band gap, to within 0.02 eV.", "The transition across r²SCAN+rVV10's least direct gap, at the zone-boundary point k = (0.5, 0.5, 0), is forbidden or nearly so: its Kane energy 2|p|²/m is under 0.01 eV. The first transition at that point whose mean Kane energy is 1 eV or more lies 2.52 eV higher.", "Direct absorption that is under 1 per μm, but can still matter in a thick piece, begins at the least direct gap of 3.15 eV.", "Some polarisation reaches 1 per μm at 3.22 eV, and each has done so by 4.18 eV. But they don't all reach it at once until 5.25 eV.", "Up to 10 eV, the mean ε₂, smoothed by 0.1 eV, has 6 peaks, of which the lowest in energy and the most prominent are 0.21 at 3.5 eV, 4.1 at 5.6 eV, 2.3 at 7.4 eV and 2.4 at 8.6 eV.", "Sunlight (AM1.5G) offers 1.2 mA/cm² above the band gap of 3.13 eV, of which a film 500 nm thick on a mirror, with no reflection at its front, absorbs 0.4. With only the radiative loss of a perfect absorber with that gap, a film's efficiency would be 1.0%."]}, "run_times": {"this_property": ["HSE06 single point with band energies (68 atoms, 18 k-points, bands at 7 k-points, spin-polarised): 3.0 min on 32 vCPUs (Intel Xeon).", "r²SCAN+rVV10 single point with independent-particle optics (68 atoms, 80 k-points, 281 bands, k·p interpolation between the k-points, spin-polarised): 6.1 min on 16 vCPUs (AMD EPYC).", "r²SCAN+rVV10 single point with independent-particle optics (68 atoms, 80 k-points, 1 k-point for the optics, 87 empty bands, spin-polarised): 3.9 min on 16 vCPUs (AMD EPYC).", "Together these used 4.3 vCPU-hours."]}}